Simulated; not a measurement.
{"formula": "MgZn2Se3", "space_group": "Cc", "property": "surface energy and band edges", "of": {"face": "(0 1 0)", "termination": "MgZnSe2, with Zn2Se2 at 2.02 Å beneath it as cut"}, "method": {"name": "r²SCAN on a slab, with HSE06 for the band edges that are marked so", "program": "dft", "known_error": "In our tests on ten faces, ionisation energies were on average 0.4 eV off in HSE06 and 0.8 in r²SCAN, and up to 1.1 and 1.7 too low (MgO), and seven faces' affinities 0.3 and 0.4 eV off on average, and up to 0.9 and 1.2; the surface energy is untested."}, "notes": ["The cut breaks 4.3 Mg–Se (2.56 Å) and 4.3 Zn–Se (2.46 Å) bonds per nm², for the two new faces together.", "The slab is bare and stoichiometric. A learned potential (PET-OMat) chose its cut and starting positions, from which r²SCAN relaxed it, with its middle held. A reconstruction may have been missed.", "The remaining notes are on the crystal's structure and ground state.", "The gap in r²SCAN is typically 20 to 30% too narrow, by our tests."], "values": {"surface_energy_J_per_m2": 0.48, "ionisation_energy_eV": 6.07, "electron_affinity_eV": 3.76, "ionisation_energy_hse06_eV": 6.43, "electron_affinity_hse06_eV": 3.64, "gap_at_face_eV": 2.31, "tensile_surface_stress_averaged_over_directions_N_per_m": 0.2, "outer_atoms_move_out_from_slab_middle_A": {"Se": 0.16, "Mg": -0.43, "Zn": -0.5}}, "structure": {"cell": {"a": 7.051, "b": 12.238, "c": 7.042, "beta": 109.34}, "sites": [["Mg", "4a", 0, 0.0856, 0], ["Zn", "4a", 0.0007, 0.2527, 0.5005], ["Zn", "4a", 0.0019, 0.4172, 0.0005], ["Se", "4a", 0.37, 0.411, 0.1162], ["Se", "4a", 0.3714, 0.2432, 0.629], ["Se", "4a", 0.3861, 0.0824, 0.1296]], "relaxed_in": "r²SCAN", "starting_structure": "a calculated one from the Alexandria database", "slab": {"atoms": 36, "thickness_A": 18.4, "surface_cell": {"a": 7.04, "b": 7.05, "gamma": 109.3}}}, "ground_state": {"method": "r²SCAN", "program": "dft", "energy_above_hull_meV_per_atom": 13, "magnetic_order": "none"}, "notes_on_the_results": {"notes": ["Another cut of this face gives 0.45 J/m², as the mean of its two sides."]}, "run_times": {"this_property": ["The learned potential PET-OMat, first guess at the structure, which DFT may not use (12 atoms): 12 s on 4 vCPUs (AMD EPYC).", "The learned potential PET-OMat, screening and relaxations of candidate slabs, 3 runs (at most 128 atoms): from 36 s (1 face) to 2.5 min (15 faces) on 16 vCPUs, summing to 4.0 min.", "r²SCAN single point, 10 runs (cell with vacuum): from 19 s (36 atoms, 9 k-points) to 1.8 min (108 atoms, 6 k-points) on 16 vCPUs, summing to 7.8 min.", "r²SCAN single point, 2 runs (24 atoms, 4 k-points, cell with vacuum): 14 to 30 s each on 4 vCPUs.", "r²SCAN single point, 5 runs: from 11 s (12 atoms, 48 k-points) to 89 s (24 atoms, 9 k-points, cell with vacuum) on 4 vCPUs, summing to 3.2 min.", "r²SCAN single point (72 atoms, 6 k-points, cell with vacuum): 57 s on 16 vCPUs (AMD EPYC).", "r²SCAN relaxation in a fixed cell, 2 runs (24 atoms, 9 k-points, cell with vacuum, 4 steps): 39 s to 1.9 min each on 4 vCPUs.", "r²SCAN relaxation in a fixed cell (72 atoms, 3 k-points, cell with vacuum, 4 steps): 37 s on 16 vCPUs (AMD EPYC).", "r²SCAN relaxation in a fixed cell, 5 runs (cell with vacuum): from 18 s (36 atoms, 9 k-points, 4 steps) to 2.1 min (108 atoms, 3 k-points, 4 steps) on 16 vCPUs (AMD EPYC), summing to 4.9 min.", "r²SCAN single point with band energies, 4 runs (cell with vacuum): from 50 s (36 atoms, 9 k-points, bands at 20 k-points) to 3.2 min (108 atoms, 6 k-points, bands at 11 k-points) on 16 vCPUs, summing to 7.3 min.", "r²SCAN single point with band energies, 2 runs (12 atoms, bands at 1 k-point): 18 s (36 k-points) and 18 s (3×3×3 k-mesh) on 4 vCPUs (Intel Xeon).", "HSE06 single point, 5 runs: from 13 s (12 atoms, 36 k-points) to 5.4 min (72 atoms, 2 k-points, cell with vacuum) on 16 vCPUs, summing to 7.7 min.", "Together these used 9.4 vCPU-hours.", "These runs were for 4 cuts of its faces together."]}}